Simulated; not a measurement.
{"formula": "Y3Mg3Ir2Ga", "space_group": "P-62m", "property": "orbital make-up of the electronic states", "method": {"name": "r²SCAN, with Löwdin's projections of the states", "program": "our DFT code", "known_error": "In our tests on 61 crystals, our DFT code and VASP agreed within 0.05 eV on a centre and 1 point on a share nine times in ten, but another choice of orbitals often changes a share by 10 to 60% of itself, and typically moves a centre by 0.1 eV, or by 0.3 for an early metal's d and 0.7 for a metal's p."}, "notes": ["Our DFT code projects the states on free atoms' orbitals, made orthogonal by Löwdin's method, and our own script averages over energy, so counts and shares are approximate.", "A shell's centre is the mean energy of the middle 80% of its filled states, over all its element's atoms, and its marks are the means around their 10% and 90% points. Its count includes its share of the bonds, so a formally empty shell has one too.", "Energies are from the Fermi level, and states are counted down to −12 eV, or −17 for Y 4d, Ga 4s and Ga 4p. A shell may have gaps between its marks, so its centre is a mean and needn't be a level. Weight in a distant band can pull a mark far out, and the centre too.", "Densities of states are of both spins, and are converged to about 5%, except beside narrow peaks and in dips. Those at the Fermi level are averaged over about 0.1 eV, so beside a steep edge they take in its tail.", "The rest of the states lies in shells that aren't named, such as most elements' outer s, or in no orbital, as between the atoms. Most metals' empty p shells aren't projected on, so their neighbours' counts and shares take in part of that weight.", "The d shell of Y is wide enough to take in part of the neighbours' states, so its weight in the filled states and at the Fermi level can be too high.", "These states are calculated without spin–orbit coupling, which would split Ir 5d."], "values": {"filled_shells": {"Y 4d": {"electrons_per_atom": 2.2, "centre_eV": -2.35, "lower_mark_eV": -4.2, "upper_mark_eV": -0.4}, "Ir 5d": {"electrons_per_atom": 8.3, "centre_eV": -2.39, "lower_mark_eV": -3.2, "upper_mark_eV": -1.4}, "Ga 4s": {"electrons_per_atom": 1.5, "centre_eV": -6.61, "lower_mark_eV": -8.0, "upper_mark_eV": -2.8}, "Ga 4p": {"electrons_per_atom": 3.4, "centre_eV": -2.1, "lower_mark_eV": -4.5, "upper_mark_eV": -0.4}}, "states_at_the_fermi_level_per_eV_per_atom": 0.48, "mean_states_per_eV_per_atom_in_ranges_from_the_fermi_level": {"−1.5 to 0 eV": 0.45, "−0.3 to 0 eV": 0.46, "0 to 0.3 eV": 0.65, "0 to 1.5 eV": 0.58}, "shares_at_the_fermi_level_percent": {"Y 4d": 44, "Ga 4p": 19, "Ir 5d": 11, "the rest": 25}, "states_at_the_fermi_level_per_eV_per_atom_of_its_element": {"Y 4d": 0.64, "Ir 5d": 0.25, "Ga 4s": 0.014, "Ga 4p": 0.83}}, "structure": {"cell": {"a": 7.267, "c": 4.139}, "sites": [["Y", "3f", 0.4209, 0, 0], ["Mg", "3g", 0.7513, 0, 0.5], ["Ir", "2d", "1/3", "2/3", 0.5], ["Ga", "1a", 0, 0, 0]], "relaxed_in": "r²SCAN", "starting_structure": "a calculated one from the Open Quantum Materials Database"}, "ground_state": {"method": "r²SCAN", "program": "our DFT code", "energy_above_hull_meV_per_atom": 59, "magnetic_order": "none"}, "notes_on_the_results": {"notes": ["Within 1.5 eV of the Fermi level the density of states, per eV and atom and averaged over about 0.1 eV, is highest (0.91) at the lower end of that range. Within 1.5 eV of the Fermi level it is lowest (0.22) at −1.10 eV."]}, "run_times": {"this_property": ["Our DFT code, r²SCAN single point with density of states (9 atoms, 324 k-points, 1,936-point k-mesh for the density of states): 23 s on 16 vCPUs (AMD EPYC)."]}}